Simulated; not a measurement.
{"formula": "Y5AuTe4", "space_group": "I4/m", "property": "electric field gradients and quadrupole couplings", "method": {"name": "r²SCAN+rVV10", "program": "dft", "known_error": "These runs use's own PAW data, which differ from the ground state's."}, "notes": ["The gradients are for atoms at rest. Vzz is the tensor's principal value of largest size. A coupling is the size of eQVzz/h, for the isotope's tabulated quadrupole moment Q (Stone, IAEA, INDC(NDS)-0833, 2021). A site's number counts its element's sites in the structure's order.", "Spin–orbit coupling is left out, which can move the gradients at and beside Au and Te. In our tests it moved some heavy elements' by next to nothing, and Bi's in Bi₂Se₃ by over half."], "caution": "Some of these results are doubtful; see the notes after them.", "structure": {"cell": {"a": 9.663, "c": 6.117}, "sites": [["Y", "2a", 0, 0, 0], ["Y", "8h", 0.2232, 0.4035, 0], ["Au", "2b", 0, 0, 0.5], ["Te", "8h", 0.0903, 0.6934, 0]], "relaxed_in": "r²SCAN+rVV10", "starting_structure": "a calculated one from the Alexandria database"}, "values": {"sites": {"Y1": {"Vzz_1e21_V_per_m2": -9.3, "asymmetry": 0.0}, "Y2": {"Vzz_1e21_V_per_m2": -3.95, "asymmetry": 0.25}, "Au": {"Vzz_1e21_V_per_m2": -18.2, "asymmetry": 0.0, "Vzz_axis": "along c (towards a neighbouring Y)", "isotope": "197Au", "quadrupole_coupling_size_MHz": 241, "highest_NQR_line_MHz": 121}, "Te": {"Vzz_1e21_V_per_m2": 5.01, "asymmetry": 0.72}}}, "ground_state": {"method": "r²SCAN+rVV10", "program": "dft", "energy_above_hull_meV_per_atom": 21, "magnetic_order": "none"}, "notes_on_the_results": {"notes": ["By Löwdin's projections in the DFT code, Au's d orbitals hold 9.49 electrons, and dxy + dx²−y² − (dxz + dyz)/2 − dz² is −0.05, with z along the axis of Vzz. These counts move charge from anions to cations, so they compare only between sites with like neighbours, and to about 0.03 electron. A positive imbalance makes Vzz more positive, but uneven p orbitals, which aren't counted, often outweigh it.", "The gradient at Au is less sure than the known error says. Those of linear gold(I) were 11 to 38% too small, and those of square-planar gold(III) up to 1.9 mm/s off, most of all where the measured one is near zero.", "At Y1, Y2 and Te, a coarser mesh of k-points may change the gradient by up to a quarter, or by 0.04 × 10²¹ V/m² where it is small."]}, "run_times": {"this_property": ["r²SCAN+rVV10 single point with electric field gradients (10 atoms, 1,372 k-points): 3.7 min on 4 vCPUs (Intel Xeon).", "r²SCAN+rVV10 single point with electric field gradients on a coarser k-mesh as a check (10 atoms, 768 k-points): 98 s on 4 vCPUs (Intel Xeon).", "r²SCAN+rVV10 single point (10 atoms, 320 k-points): 16 s on 16 vCPUs (AMD EPYC).", "Together these used 25 vCPU-minutes."]}}